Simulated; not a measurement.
{"formula": "ZnAl2O4", "space_group": "Fd-3m", "property": "self-trapping of a carrier as a small polaron", "of": {"carrier": "electron"}, "method": {"name": "r²SCAN supercell at one k-point, searched from several distortions in PBEsol, with the carrier's self-interaction avoided by taking its energy from an orbital of the distorted, neutral cell and its forces from a run with a twentieth of it", "program": "VASP 6.6.1, with our DFT code for the permittivities", "known_error": "In 34 cases in oxides and halides, of which only three were free holes, it agreed with measurement on whether a carrier traps itself."}, "notes": ["A starting distortion around a single atom was calculated for Zn, and for no other element.", "The remaining notes are on the crystal's structure and ground state.", "The gap in r²SCAN is typically 20 to 30% too narrow, by our tests."], "values": {"trapping_energy_eV": 0.0}, "structure": {"origin_choice": 2, "cell": {"a": 8.079}, "sites": [["Zn", "8a", 0.125, 0.125, 0.125], ["Al", "16d", 0.5, 0.5, 0.5], ["O", "32e", 0.2641, 0.2641, 0.2641]], "relaxed_in": "r²SCAN", "starting_structure": "a measured one from the Crystallography Open Database"}, "ground_state": {"method": "r²SCAN", "program": "our DFT code", "energy_above_hull_meV_per_atom": 0, "magnetic_order": "none"}, "notes_on_the_results": {"notes": ["The supercell has 84 atoms, and its images lie 9.9 Å apart. In that cell, at one mean-value k-point, away from Γ, VASP relaxed two starting distortions with PBEsol, in which none bound the electron, and then the likeliest of them with r²SCAN. In r²SCAN, at that k-point, the undistorted cell's lowest empty orbital is 57% on O, 31% on Zn and 12% on Al, counting only what lies within spheres about the atoms, which would miss much of it if it is s-like.", "No self-trapped electron was found. From the likeliest starting structure it spread too far to count as localised in both functionals, even when the forces that it exerts on the atoms were artificially increased. So the trapping energy is given as 0. A large polaron, wider than the cell, isn't ruled out."]}, "run_times": {"this_property": ["Our DFT code, r²SCAN single point (14 atoms, 4×4×4 k-mesh): 7 s on 4 vCPUs (Intel Xeon Platinum 8488C).", "Our DFT code, r²SCAN DFPT Γ-point phonons, permittivity and Born charges with their ground state (14 atoms, 4×4×4 k-mesh, further k-points of its own for the field's response): 27 s on 4 vCPUs (Intel Xeon 6975P-C).", "pydefect, finite-size charge corrections: 2 s on 4 vCPUs (Intel Xeon)."]}}